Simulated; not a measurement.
{"formula": "C20H15AuN2Sn", "space_group": "C2/c", "property": "Mössbauer parameters", "of": {"nucleus": "119Sn"}, "method": {"name": "r²SCAN+rVV10", "program": "dft", "known_error": "In our tests its isomer shifts missed 27 measured ones by 0.12 mm/s on average, and its splittings were typically a quarter off, and too large for tin(II)."}, "notes": ["The parameters are for atoms at rest. Velocities are for the γ ray of 23.87 keV. The splitting has the sign of eQVzz, for the excited level's tabulated quadrupole moment Q of −132 mb (Stone, IAEA, INDC(NDS)-0833, 2021).", "The isomer shift is against CaSnO₃ or SnO₂, from the density at the nucleus by a straight line that is fitted to the measured shifts of 27 sites. How well it ranks similar crystals hasn't been tested.", "Spin–orbit coupling is left out, which can move the gradients at and beside Au and Sn. In our tests it moved some heavy elements' by next to nothing, and Bi's in Bi₂Se₃ by over half.", "The remaining notes are on the crystal's structure and ground state.", "The gap in r²SCAN+rVV10 is typically 20 to 30% too narrow, by our tests."], "values": {"sites": {"Sn": {"isomer_shift_mm_per_s": 1.29, "quadrupole_splitting_mm_per_s": -3.91, "Vzz_1e21_V_per_m2": 47.2, "asymmetry": 0.0, "Vzz_axis": "towards a neighbouring N"}}}, "structure": {"cell": {"a": 14.351, "b": 18.52, "c": 7.324, "beta": 113.14}, "sites": [["N", "8f", 0.1043, 0.1944, 0.5822], ["H", "4e", 0, 0.5148, 0.25], ["H", "8f", -0.0022, 0.0833, 0.9205], ["H", "8f", 0.1027, 0.3149, 0.1002], ["H", "8f", 0.1046, 0.4475, 0.1062], ["H", "8f", 0.1206, 0.0073, 0.8476], ["H", "8f", 0.1379, 0.4069, 0.639], ["H", "8f", 0.1983, 0.4883, 0.934], ["H", "8f", 0.2401, 0.1659, 0.4401], ["Au", "4c", 0.25, 0.25, 0], ["Sn", "4e", 0, 0.19, 0.25], ["C", "4e", 0, 0.3052, 0.25], ["C", "4e", 0, 0.4562, 0.25], ["C", "8f", 0.0575, 0.3434, 0.1667], ["C", "8f", 0.0582, 0.4185, 0.1682], ["C", "8f", 0.0774, 0.0852, 0.0183], ["C", "8f", 0.11, 0.1301, 0.1852], ["C", "8f", 0.1463, 0.0427, 0.9761], ["C", "8f", 0.1575, 0.2138, 0.7393], ["C", "8f", 0.2129, 0.132, 0.3087], ["C", "8f", 0.2178, 0.4097, 0.7352], ["C", "8f", 0.2487, 0.0454, 0.0992]], "relaxed_in": "r²SCAN+rVV10", "starting_structure": "a measured one from the Crystallography Open Database"}, "ground_state": {"method": "r²SCAN+rVV10", "program": "dft", "energy_above_hull_meV_per_atom": 254, "magnetic_order": "none"}, "notes_on_the_results": {"notes": ["By Löwdin's projections, Sn's valence shell holds 1.04 s and 1.78 p electrons, of which the p orbital along the axis of Vzz holds 0.46 electrons, and the two across it 0.66 each on average. These counts move charge from anions to cations, so they compare only between sites with like neighbours, and to about 0.03 electron. In our tests an imbalance of under 0.2 electron followed the gradient poorly. In a few test crystals an s electron was worth about +3.6 mm/s of shift, and a p electron −0.4."]}, "run_times": {"this_property": ["r²SCAN+rVV10 single point with electric field gradients (78 atoms, 45 k-points): 24 s on 16 vCPUs (AMD EPYC).", "r²SCAN+rVV10 single point (78 atoms, 45 k-points): 53 s on 16 vCPUs (AMD EPYC).", "Together these used 21 vCPU-minutes."]}}